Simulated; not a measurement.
{"formula": "Nb2C", "space_group": "Pnma", "property": "relaxed structure and ground state", "method": {"name": "LAK", "program": "VASP 6.6.1", "in_general": "The crystal is relaxed with density functional theory in VASP, a plane-wave PAW code, using LAK, a meta-GGA functional, with spin. DFT starts from a learned potential's guess (PET-MAD or PET-OMat) where that lies near the starting structure, and from the starting structure too where the guess goes far. A few collinear magnetic orders are tried wherever a moment survives, and the relaxation keeps the starting symmetry unless such an order lowers it. All this is at 0 K, for perfectly ordered crystals, without zero-point energy, spin–orbit coupling, a Hubbard U or long-range dispersion forces. VASP gives the energies, forces and stresses, and our own optimiser moves the atoms and the cell, with the stress corrected for the finite cutoff.", "caveats": ["This is the form with its C ordered in Pnma. Other orderings have been reported."]}, "values": {"volume_Å3_per_atom": 14.45, "density_g_per_cm3": 7.58, "formation_energy_eV_per_atom": -0.576, "band_gap_eV": 0.0, "magnetic_order": "none"}, "structure": {"cell": {"a": 11.061, "b": 3.121, "c": 5.024}, "sites": [["Nb", "4c", 0.0461, 0.25, 0.2446], ["Nb", "4c", 0.2035, 0.25, 0.7367], ["C", "4c", 0.3757, 0.25, 0.4906]], "relaxed_in": "LAK", "starting_structure": "a calculated one from the Materials Project", "before_relaxation": {"space_group": "Pnma", "cell": {"a": 11.036, "b": 3.106, "c": 4.992}, "sites": [["Nb", "4c", 0.0463, 0.25, 0.2464], ["Nb", "4c", 0.203, 0.25, 0.7335], ["C", "4c", 0.3755, 0.25, 0.4896]]}}, "notes_on_the_results": {"notes": ["Relaxed Nb₂C: space group Pnma, 12 atoms in the primitive cell, 14.45 Å³ per atom, 7.58 g/cm³", "Neighbours: Nb1 has 3 C (2 at 2.19 and 1 at 2.22 Å) and 12 Nb at 3.02 to 3.18 Å. Nb2 has 3 C (2 at 2.20 and 1 at 2.27 Å) and 12 Nb at 3.02 to 3.18 Å. C has 6 Nb at 2.19 to 2.27 Å [CNb₆ octahedron].", "Formation energy: −0.576 eV per atom, from bcc Nb (space group Im-3m) and graphite (space group P6_3/mmc).", "Magnetism: no moments. No lower state came from starting with parallel spins.", "Band gap (LAK): none, so it is a metal. Its electrons could fill whole bands, but these overlap the next by at least 0.82 eV. The density of states at the Fermi level, averaged over about 0.1 eV, is 0.20 per eV per atom."]}, "run_times": {"this_calculation": ["VASP, LAK single point, 3 runs (12 atoms, light settings): from 3.3 min (30 k-points, spin-polarised) to 7.8 min (140 k-points, spin-polarised) on 4 vCPUs (AMD EPYC), summing to 15 min.", "VASP, LAK single point (12 atoms, 264 k-points): 2.2 min on 16 vCPUs (Intel Xeon).", "The learned potential PET-OMat, finite-difference Hessian to precondition DFT's relaxation (12 atoms): 12 s on 4 vCPUs (Intel Xeon).", "VASP, LAK relaxation (12 atoms, 112 k-points, 4 steps): 5.2 min on 16 vCPUs (AMD EPYC).", "VASP, LAK single point with band energies (12 atoms, 264 k-points, bands at 149 k-points): 11 min on 16 vCPUs (AMD EPYC).", "Together these used 5.9 vCPU-hours."]}}